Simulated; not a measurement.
{"formula": "K2LiLuCl6", "space_group": "Fm-3m", "property": "spin–orbit splittings at the band edges", "method": {"name": "r²SCAN with spin–orbit coupling", "program": "dft", "known_error": "In our tests on 11 semiconductors with no atom heavier than tellurium, r²SCAN's split-off energies were typically 5% under the measured ones (in Carrier and Wei, arXiv:cond-mat/0403409), while its gaps are usually too narrow, and its spin splittings have had only one test against measurement (Sakano et al., arXiv:1205.3005)."}, "notes": ["The bands, and so the gap, were made self-consistent with spin–orbit coupling, with no atom moved.", "The crystal has an inversion, which with time reversal keeps every level twofold, so no band's spins are split.", "The remaining notes are on the crystal's structure and ground state.", "The gap of a halide in r²SCAN+rVV10 is typically 25 to 35% too narrow, by our tests."], "structure": {"cell": {"a": 10.083}, "sites": [["K", "8c", 0.25, 0.25, 0.25], ["Li", "4a", 0, 0, 0], ["Lu", "4b", 0.5, 0.5, 0.5], ["Cl", "24e", 0.2471, 0, 0]], "relaxed_in": "r²SCAN+rVV10", "starting_structure": "a calculated one from the Materials Project"}, "values": {"r²SCAN_gap_without_the_coupling_eV": 5.84, "r²SCAN_gap_with_the_coupling_eV": 5.75, "valence_top_at": "Γ", "conduction_bottom_at": "Γ", "valence_spin_splitting_meV": 0, "valence_spin_splitting_coefficient_α_eV_Å": 0, "conduction_spin_splitting_meV": 0, "conduction_spin_splitting_coefficient_α_eV_Å": 0}, "ground_state": {"method": "r²SCAN+rVV10", "program": "dft", "energy_above_hull_meV_per_atom": 22, "magnetic_order": "none"}, "notes_on_the_results": {"notes": ["Without the coupling, the valence edge at Γ is a threefold level. With it, the second pair of levels there lies under 1 meV lower than the first, and the third 66 meV lower. The closest fit to one threefold level has a split-off energy of 66 meV. That doesn't count as a value, since without the coupling another level lies only 263 meV beyond it, and may be among those pairs.", "Without the coupling, the conduction edge at Γ is a threefold level. With it, the second pair of levels there lies under 1 meV higher than the first, and the third 165 meV higher. The closest fit to one threefold level has a split-off energy of 165 meV, with the reverse of the coupling's sign in p orbitals. That doesn't count as a value, since without the coupling another level lies only 105 meV beyond it, and may be among those pairs."]}, "run_times": {"this_property": ["r²SCAN single point, 2 runs (10 atoms): 8 s (4×4×4 k-mesh) and 10 s (6×6×6 k-mesh) on 4 vCPUs (Intel Xeon).", "r²SCAN single point with band energies, 2 runs (10 atoms, 4×4×4 k-mesh): 9 s (bands at 2 k-points) and 10 s (bands at 20 k-points) on 4 vCPUs (Intel Xeon).", "r²SCAN+SOC single point with band energies (10 atoms, 4×4×4 k-mesh, with a search for the band edges over many further k-points): 8 s on 16 vCPUs (Intel Xeon).", "Together these used 4.6 vCPU-minutes."]}}